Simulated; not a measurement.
{"formula": "SrPdAuSn2", "space_group": "P4/nmm", "property": "electric field gradients and quadrupole couplings", "method": {"name": "r²SCAN", "program": "our DFT code", "known_error": "These runs use's own PAW data, which differ from the ground state's."}, "notes": ["The gradients are for atoms at rest. Vzz is the tensor's principal value of largest size. A coupling is the size of eQVzz/h, for the isotope's tabulated quadrupole moment Q (Stone, IAEA, INDC(NDS)-0833, 2021). A site's number counts its element's sites in the structure's order.", "Spin–orbit coupling is left out, which can move the gradients at and beside Au and Sn. In our tests it moved some heavy elements' by next to nothing, and Bi's in Bi₂Se₃ by over half."], "caution": "Some of these results are doubtful; see the notes after them.", "values": {"sites": {"Sr": {"Vzz_1e21_V_per_m2": 1.03, "asymmetry": 0.0, "isotope": "87Sr", "quadrupole_coupling_size_MHz": 7.62, "highest_NQR_line_MHz": 1.27}, "Pd": {"Vzz_1e21_V_per_m2": -0.77, "asymmetry": 0.0, "isotope": "105Pd", "quadrupole_coupling_size_MHz": 12.3, "highest_NQR_line_MHz": 3.7}, "Au": {"Vzz_1e21_V_per_m2": -4.32, "asymmetry": 0.0, "Vzz_axis": "along c", "isotope": "197Au", "quadrupole_coupling_size_MHz": 57.1, "highest_NQR_line_MHz": 28.5}, "Sn1": {"Vzz_1e21_V_per_m2": -10.3, "asymmetry": 0.0}, "Sn2": {"Vzz_1e21_V_per_m2": null}}}, "structure": {"origin_choice": 2, "cell": {"a": 4.722, "c": 10.806}, "sites": [["Sr", "2c", 0.25, 0.25, 0.2444], ["Pd", "2c", 0.25, 0.25, 0.6211], ["Au", "2a", 0.75, 0.25, 0], ["Sn", "2b", 0.75, 0.25, 0.5], ["Sn", "2c", 0.25, 0.25, 0.864]], "relaxed_in": "r²SCAN", "starting_structure": "a calculated one from the Open Quantum Materials Database"}, "ground_state": {"method": "r²SCAN", "program": "our DFT code", "energy_above_hull_meV_per_atom": 22, "magnetic_order": "none"}, "notes_on_the_results": {"notes": ["In 10²¹ V/m², Vzz comes out as −0.25 (asymmetry 0.00) at Sn2. That isn't given as a value, since it changes much with the k-points.", "By Löwdin's projections in our DFT code, Au's d orbitals hold 9.66 electrons, and dxy + dx²−y² − (dxz + dyz)/2 − dz² is +0.01, with z along the axis of Vzz. These counts move charge from anions to cations, so they compare only between sites with like neighbours, and to about 0.03 electron. A positive imbalance makes Vzz more positive, but uneven p orbitals, which aren't counted, often outweigh it.", "The gradient at Pd is what is left of large parts that cancel. In our repeats of gradients over 0.3 × 10²¹ V/m² that passed our other checks, our DFT code's and VASP's sizes differed by over a quarter at 3 of 36 sites of Pd.", "The gradient at Au is less sure than the known error says. Those of linear gold(I) were 11 to 38% too small, and those of square-planar gold(III) up to 1.9 mm/s off, most of all where the measured one is near zero.", "At Sr, Pd and Sn1, a coarser mesh of k-points may change the gradient by up to a quarter, or by 0.04 × 10²¹ V/m² where it is small."]}, "run_times": {"this_property": ["Our DFT code, r²SCAN single point with electric field gradients (10 atoms, 1,620 k-points): 2.6 min on 4 vCPUs (Intel Xeon).", "Our DFT code, r²SCAN single point with electric field gradients on a coarser k-mesh as a check (10 atoms, 768 k-points): 53 s on 4 vCPUs (Intel Xeon).", "Our DFT code, r²SCAN single point (10 atoms, 384 k-points): 31 s on 4 vCPUs (AMD EPYC).", "Together these used 16 vCPU-minutes."]}}